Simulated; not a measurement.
{"formula": "UVCl6", "space_group": "C2/m", "property": "magnetic ground state among collinear orders", "method": {"name": "r²SCAN+U+rVV10 (U = 1 eV on V)", "program": "dft", "known_error": "On oxides and halides with a U in our tests, it told rightly whether a magnet has a net moment or is an antiferromagnet in 158 of 184, missed measured ordered moments by 0.3 μB on average, and gave an order to 10 of 11 that really have none."}, "notes": ["The moments are spins alone, and a site's is that within a sphere whose radius is about 0.4 of its atom's shortest bond.", "The values with spin–orbit coupling rest on a further run, with no atom moved and the spins started along c. All the others leave it out. A small change in an actinide's spin doesn't show that the coupling matters little.", "A partly filled 5f shell has several states in r²SCAN, and a calculation can end in one that is up to 0.1 eV per atom above the lowest, with another gap and another ranking of the magnetic orders. In our tests against measurement, r²SCAN bound uranium's fluorides and chlorides too strongly, by 0.06 to 0.24 eV per atom, and most at its highest valences.", "The moments on uranium are the spins alone, without the orbital moment, which opposes the spin and is usually as large or larger. The real moments on uranium, and their order, may be quite different, or they may vanish.", "r²SCAN puts the filled 5f levels of uranium too high and the empty ones too low, so the real gap may be much wider than r²SCAN's, as it was by 1.5 to 2 eV in our tests of three dioxides."], "caution": "Some of these results are doubtful; see the notes after them.", "values": {"magnetic_order": "antiferromagnetic", "kind_of_order_is_decided_in_this_method": false, "net_moment_μB_per_formula_unit": 0.0, "site_moments_μB": {"U": [1.94, -1.94], "V": [2.41, -2.41]}, "with_spin_orbit": {"sizes_of_spin_moments_μB": {"U": 1.81, "V": 2.41}}, "without_it_on_the_same_k_points": {"sizes_of_spin_moments_μB": {"U": 1.94, "V": 2.41}}, "list_of_orders": [{"order": "the ground state's order (spins opposed in none of the U–V pairs at 3.72 Å, all at 5.11 Å, 2/3 of the U–U pairs at 6.31 Å and all at 6.33 Å)", "energy_meV_per_magnetic_atom": -3.2}, {"order": "spins opposed in none of the U–V pairs at 3.72 Å, none at 5.11 Å, 2/3 of the U–U pairs at 6.31 Å and none at 6.33 Å", "energy_meV_per_magnetic_atom": -1.6}, {"order": "parallel spins", "energy_meV_per_magnetic_atom": 0}, {"order": "U opposed to V (spins opposed in all of the U–V pairs at 3.72 Å, all at 5.11 Å, none of the U–U pairs at 6.31 Å and none at 6.33 Å)", "energy_meV_per_magnetic_atom": 39}]}, "structure": {"cell": {"a": 6.334, "b": 10.928, "c": 6.311, "beta": 107.88}, "sites": [["U", "2a", 0, 0, 0], ["V", "2d", 0, 0.5, 0.5], ["Cl", "4i", 0.2559, 0, 0.74], ["Cl", "8j", 0.2341, 0.3396, 0.7381]], "relaxed_in": "r²SCAN+U+rVV10 (U = 1 eV on V)", "starting_structure": "a calculated one from the Alexandria database"}, "ground_state": {"method": "r²SCAN+U+rVV10", "program": "dft", "energy_above_hull_meV_per_atom": 49}, "notes_on_the_results": {"notes": ["By their coarse meshes of k-points, the list's energies can be several meV off.", "The magnetic order is undecided, since the lowest states are too close to rank with confidence. One of them has a net moment of 5.0 μB per formula unit, and the values are for another. Spins are parallel out to 3.72 Å, and opposed in all of the U–V pairs at 5.11 Å and in half at 6.31 Å. The spins form alternating (1 1 −1) layers, 4.6 Å apart. The pairs that Cl bridges at over 140° are U–Cl–V at 5.11 Å (179°), all opposed.", "This is the lowest state found from 16 collinear starts. The list's distances and energies, per U or V atom, are from rougher runs with fewer k-points, on the structure relaxed from parallel spins. With the two compared states relaxed and with the full k-points, this state lies 0.9 meV per U or V atom below parallel spins. The gap depends on the order: in r²SCAN+U+rVV10 and on the same k-points, another state, with a net moment of 5.0 μB per formula unit, has a gap that is 0.09 eV narrower. The list leaves out further states, from +0.6 up."]}}